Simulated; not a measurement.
{"formula": "V4ZnGeC2", "space_group": "P-6m2", "property": "surface energy and work function", "of": {"face": "(1 0 -1 1)", "terminations": ["V, with C at 1.04 Å beneath it as cut", "Ge, with V at 0.44 Å and C at 1.05 Å beneath it as cut"]}, "method": {"name": "r²SCAN on a slab", "program": "dft", "known_error": "In our r²SCAN tests, work functions were 0.2 eV too low on average and up to 0.7 (37 faces of 16 crystals), and five elements' mean surface energies within 21% of measurement; compounds' are untested."}, "notes": ["The surface stress is rough: in our test on one face of a metal, it went from 0.8 to 1.9 N/m with the mesh and the thickness.", "The cut isn't flat, but goes round some atoms.", "The cut breaks 31.8 V–V (2.74 to 2.95 Å), 10.6 V–C (2.00 to 2.03 Å), 8.0 V–Zn (2.74 Å), 5.3 V–Ge (2.61 Å) and 5.3 Zn–Zn (2.95 Å) bonds per nm², for the two new faces together.", "The slab's two sides differ, so its energy and stress are their means, and any pair of numbers is in the order of the terminations.", "The slab is bare and stoichiometric. A learned potential (PET-OMat) chose its cut and starting positions, from which r²SCAN relaxed it, with its middle held. A reconstruction may have been missed, and no other thickness was tried."], "values": {"mean_surface_energy_J_per_m2": 2.18, "work_function_eV": [3.55, 4.08], "mean_tensile_surface_stress_averaged_over_directions_N_per_m": 1.4, "outer_atoms_move_out_from_slab_middle_A": [{"V": -0.43}, {"Ge": 0.01}]}, "structure": {"cell": {"a": 2.951, "c": 12.525}, "sites": [["V", "2g", 0, 0, 0.3422], ["V", "2h", "1/3", "2/3", 0.171], ["Zn", "1a", 0, 0, 0], ["Ge", "1d", "1/3", "2/3", 0.5], ["C", "2i", "2/3", "1/3", 0.2539]], "relaxed_in": "r²SCAN", "starting_structure": "a calculated one from the Open Quantum Materials Database", "slab": {"atoms": 40, "thickness_A": 12.5, "surface_cell": {"a": 2.95, "b": 12.87, "gamma": 83.4}}}, "ground_state": {"method": "r²SCAN", "program": "dft", "energy_above_hull_meV_per_atom": 37, "magnetic_order": "none"}, "run_times": {"this_property": ["The learned potential PET-OMat, first guess at the structure, which DFT may not use (8 atoms): 8 s on 4 vCPUs (Intel Xeon).", "The learned potential PET-OMat, screening and relaxations of candidate slabs, 3 runs (at most 112 atoms): from 1.7 min (1 face) to 3.9 min (13 faces) on 16 vCPUs (AMD EPYC), summing to 7.3 min.", "r²SCAN relaxation in a fixed cell (8 atoms, 169 k-points, cell with vacuum, 4 steps): 20 s on 4 vCPUs (Intel Xeon).", "r²SCAN relaxation in a fixed cell, 2 runs (40 atoms, 39 k-points, cell with vacuum, 6 steps): 57 to 69 s each on 16 vCPUs.", "r²SCAN single point, 4 runs (8 atoms): from 31 s (361 k-points, cell with vacuum) to 5.4 min (2,470 k-points) on 4 vCPUs (Intel Xeon), summing to 9.9 min.", "r²SCAN single point, 2 runs (40 atoms, 95 k-points, cell with vacuum): 31 to 69 s each on 16 vCPUs (AMD EPYC).", "Together these used 3.6 vCPU-hours.", "These runs were for 3 cuts of its faces together."]}}